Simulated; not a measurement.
{"formula": "Gd3ScO", "space_group": "Pm-3m", "property": "altermagnetism and spin splitting", "method": {"name": "r²SCAN", "program": "dft", "known_error": "Its classing of a given order agreed with a second analysis for all 137 antiferromagnets in our tests, so it is as sure as the calculated order and structure."}, "notes": ["These values belong to the calculated collinear order, which may well not be the real one, and another order would have others.", "The remaining notes are on the crystal's structure and ground state.", "r²SCAN can give a metal moments that are too large, or that the real one lacks, and can choose the wrong order."], "caution": "The crystal's structure or ground state is in some doubt; see the notes after the results.", "values": {"is_altermagnet": false, "largest_spin_moment_within_a_sphere_μB": 7.12}, "structure": {"cell": {"a": 4.921}, "sites": [["Gd", "3c", 0, 0.5, 0.5], ["Sc", "1a", 0, 0, 0], ["O", "1b", 0.5, 0.5, 0.5]], "relaxed_in": "r²SCAN", "starting_structure": "a calculated one from the Alexandria database"}, "ground_state": {"method": "r²SCAN", "program": "dft", "energy_above_hull_meV_per_atom": 116, "magnetic_order": "antiferromagnetic"}, "notes_on_the_results": {"notes": ["In the calculated order, Sc spins are opposed in 1/3 of the Sc–Sc pairs at 4.92 Å and in 2/3 at 6.96 Å. In the calculated order, Gd spins are opposed in 2/3 of the Gd–Gd pairs at 3.48 Å and in 1/3 at 4.92 Å. The real crystal's pattern can be another.", "It isn't an altermagnet, since a translation takes one spin's atoms to the other's, which makes the two spins' bands the same at every k-point. None of the orders that were searched is one.", "The remaining notes are on the crystal's structure and ground state.", "In its magnetic order, a distortion strains the crystal by up to 0.6% and shifts atoms by up to 0.06 Å, which is averaged out in the structure that is given."]}}